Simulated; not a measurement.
{"formula": "MgCd2ZnSe4", "space_group": "I-4", "property": "point defect", "of": {"defect": "Zn vacancy"}, "method": {"name": "DD-RSH-CAM supercell at one k-point, with the atoms held where r²SCAN+rVV10 left them after a search in PBEsol, and corrected for its size", "program": "VASP 6.6.1, with our DFT code for the band gap and the permittivities, and pydefect 0.10.1 for the correction", "known_error": "This sort of defect wasn't checked systematically, but donors' levels deeper than 0.1 eV were 0.4 eV from measured ones on average, and anion vacancies' 0.2 eV."}, "notes": ["Charges from +4 to −2 were calculated, in a supercell of 48 atoms whose images lie 11.1 Å apart. There, at one mean-value k-point, away from Γ, VASP relaxed 36 defect structures with PBEsol, and then, with r²SCAN+rVV10, the best at each charge that the defect held. A relaxation stops, often at its first step in the second functional, once it is predicted to gain under 4 meV more in the first or 8 meV in the second, and that gain is counted. One that runs out of steps may have up to 50 meV left. The size correction (after Kumagai and Oba) uses a static permittivity of 8.8.", "At a charge of 0 or above, the vacancy's holes can bond the anions around it in many ways. So further starting structures brought those anions together, or moved one towards the empty site. The most promising new structures, if any, were also relaxed in r²SCAN+rVV10, and count where it finds them clearly lower. A still lower one isn't ruled out.", "The remaining notes are on the crystal's structure and ground state.", "The gap in r²SCAN+rVV10 is typically 20 to 30% too narrow, by our tests."], "caution": "Some of these results are doubtful; see the notes after them.", "values": {"host_band_gap_eV": 2.85, "stable_charges": [2, 0, -2], "further_charges_may_be_stable": true, "transition_levels": [{"charges": "+2/0", "above_valence_band_eV": 0.84, "below_conduction_band_eV": 2.01}, {"charges": "0/-2", "above_valence_band_eV": 1.36, "below_conduction_band_eV": 1.49}]}, "structure": {"cell": {"a": 5.946, "c": 11.843}, "sites": [["Mg", "2a", 0, 0, 0], ["Cd", "2b", 0, 0, 0.5], ["Cd", "2c", 0, 0.5, 0.25], ["Zn", "2d", 0, 0.5, 0.75], ["Se", "8g", 0.2299, 0.2579, 0.8716]], "relaxed_in": "r²SCAN+rVV10", "starting_structure": "a calculated one from the Open Quantum Materials Database"}, "ground_state": {"method": "r²SCAN+rVV10", "program": "our DFT code", "energy_above_hull_meV_per_atom": 12, "magnetic_order": "none"}, "notes_on_the_results": {"notes": ["VASP then ran DD-RSH-CAM on five of the defect's structures and on the perfect cell, with the atoms held. Those are the states that were stable in r²SCAN or might become so, and the hybrid hasn't tested any other charge. The valence-band top is the perfect cell's highest level, moved by r²SCAN's step from its k-point to the true top, and the gap of 2.9 eV is DD-RSH-CAM's by our DFT code. DD-RSH-CAM's share of exact exchange falls from 100% at short range to 17% at long range, which is the inverse of the crystal's electronic permittivity, and is half way between at 0.4 Å.", "As the Fermi level rises through the gap, the defect's charge goes from +2 to 0, then −2. (+2/0) lies 0.84 eV above the valence-band top and 2.01 eV below the conduction-band bottom. It takes more than one electron at once, and there the charge +1 lies at most 0.84 eV higher (which is what a free hole adds to the charge of 0), so the size of any negative U isn't known. (0/−2) lies 1.36 eV above the valence-band top and 1.49 eV below the conduction-band bottom. It takes more than one electron at once, but there the charge −1 lies 0.09 eV higher, so near that a negative U isn't shown.", "Counting from the valence-band top, the study from r²SCAN+rVV10's energies, in HSE06's gap of 2.2 eV, has (+2/0) at 0.40 eV; (0/−1) unsettled at 0.49 eV; (−1/−2) at 1.17 eV. That puts (+2/0) 1.83 eV and (−1/−2) 1.06 eV below HSE06's conduction-band bottom. That study's energy at a charge of −1 isn't plain r²SCAN's, whose self-interaction tends to spread a carrier. The trapped hole's energy is taken from its orbital, as calculated in the same structure without that carrier.", "At a charge of −2, its 4 nearest Se (at first 2.45 Å away) move about 0.15 Å inwards. At a charge of 0, its 4 nearest Se (at first 2.45 Å away) move by 0.1 to 0.5 Å inwards, and two Se have formed a bond of 2.41 Å. At a charge of +2, one Se atom nearby moves 3.1 Å, into the empty site, and then has 3 Se at 2.56 to 2.61 Å.", "With self-interaction taken out, the study in r²SCAN traps a hole 1.17 eV from the valence-band top, at a charge of −1. Methods can differ by half an eV or more on such a carrier, even on one structure.", "At a charge of +2 it has in effect become Se on Zn's site beside a vacancy of Se. No barrier to that change was calculated, so a plain vacancy may persist, with other levels. Only the nearest neighbours are listed, so longer bonds may be left out."]}, "run_times": {"this_property": ["Our DFT code, r²SCAN DFPT permittivity and Born charges with their ground state (8 atoms, 75 k-points, further k-points of its own for the field's response): 2.8 min on 4 vCPUs (Intel Xeon Platinum 8375C).", "Our DFT code, RPA@r²SCAN dielectric matrix at one q-point with its ground state (8 atoms, 4 k-points, 873 empty bands, 150 eV screening cutoff): 25 s on 16 vCPUs (AMD EPYC).", "Our DFT code, DD-RSH-CAM single point (8 atoms, 4×4×4 k-mesh): 55 s on 16 vCPUs (AMD EPYC).", "Our DFT code, r²SCAN single point, 2 runs (8 atoms): 6 s (4×4×4 k-mesh) and 14 s (200 k-points) on 4 vCPUs.", "Our DFT code, r²SCAN single point with band energies, 3 runs (8 atoms): from 11 s (4×4×4 k-mesh, bands at 62 k-points) to 14 s (5×5×5 k-mesh, bands at 4 k-points) on 4 vCPUs, summing to 39 s.", "Our DFT code, HSE06 single point (8 atoms, 4×4×4 k-mesh): 39 s on 16 vCPUs (AMD EPYC).", "Our DFT code, r²SCAN DFPT Γ-point phonons, permittivity and Born charges with their ground state (8 atoms, 75 k-points, further k-points of its own for the field's response): 43 s on 16 vCPUs (AMD EPYC).", "pydefect, finite-size charge corrections, 44 runs: 1 to 3 s each on 4 vCPUs, summing to 1.7 min.", "Its runs, timed or not, include those on the perfect crystal, and the semilocal search for the defect's structures."]}}